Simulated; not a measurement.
{"formula": "VFe", "space_group": "Pm-3m", "property": "orbital make-up of the electronic states", "method": {"name": "r²SCAN, with Löwdin's projections of the states", "program": "our DFT code", "known_error": "In our tests on 61 crystals, our DFT code and VASP agreed within 0.05 eV on a centre and 1 point on a share nine times in ten, but another choice of orbitals often changes a share by 10 to 60% of itself, and typically moves a centre by 0.1 eV, or by 0.3 for an early metal's d and 0.7 for a metal's p."}, "notes": ["Our DFT code projects the states on free atoms' orbitals, made orthogonal by Löwdin's method, and our own script averages over energy, so counts and shares are approximate.", "A shell's centre is the mean energy of the middle 80% of its filled states, over all its element's atoms, and its marks are the means around their 10% and 90% points. Its count includes its share of the bonds, so a formally empty shell has one too.", "Energies are from the Fermi level, and states are counted down to −12 eV, or −17 for V 3d. A shell may have gaps between its marks, so its centre is a mean and needn't be a level. Weight in a distant band can pull a mark far out, and the centre too.", "Densities of states are of both spins, and are converged to about 5%, except beside narrow peaks and in dips. Those at the Fermi level are averaged over about 0.1 eV, so beside a steep edge they take in its tail.", "The rest of the states lies in shells that aren't named, such as most elements' outer s, or in no orbital, as between the atoms. Most metals' empty p shells aren't projected on, so their neighbours' counts and shares take in part of that weight.", "The remaining notes are on the crystal's structure and ground state.", "r²SCAN puts the magnetic metals Cr, Fe and Co too low in energy beside many of their compounds, so one that has been made can seem unstable, most of all where that element is among its competing phases.", "r²SCAN can give a metal moments that are too large, or that the real one lacks, and can choose the wrong order."], "caution": "The crystal's structure or ground state is in some doubt; see the notes after the results.", "values": {"filled_shells": {"V 3d": {"electrons_per_atom": 3.9, "centre_eV": -2.4, "lower_mark_eV": -4.3, "upper_mark_eV": -0.6}, "Fe 3d": {"electrons_per_atom": 6.7, "centre_eV": -3.09, "lower_mark_eV": -4.5, "upper_mark_eV": -1.3}}, "states_at_the_fermi_level_per_eV_per_atom": 0.81, "mean_states_per_eV_per_atom_in_ranges_from_the_fermi_level": {"−1.5 to 0 eV": 0.76, "−0.3 to 0 eV": 0.69, "0 to 0.3 eV": 1.09, "0 to 1.5 eV": 1.44}, "shares_at_the_fermi_level_percent": {"V 3d": 56, "Fe 3d": 33, "the rest": 11}, "states_at_the_fermi_level_per_eV_per_atom_of_its_element": {"V 3d": 0.91, "Fe 3d": 0.54}}, "structure": {"cell": {"a": 2.935}, "sites": [["V", "1a", 0, 0, 0], ["Fe", "1b", 0.5, 0.5, 0.5]], "relaxed_in": "r²SCAN", "starting_structure": "a measured one from the Crystallography Open Database"}, "ground_state": {"method": "r²SCAN", "program": "our DFT code", "energy_above_hull_meV_per_atom": 55, "magnetic_order": "ferrimagnetic"}, "notes_on_the_results": {"notes": ["Within 1.5 eV of the Fermi level the density of states, per eV and atom and averaged over about 0.1 eV, is highest (1.92) at the upper end of that range. Within 1.5 eV of the Fermi level it is lowest (0.51) at −0.70 eV.", "The remaining notes are on the crystal's structure and ground state.", "Learned potentials relaxed some other structures of this formula and put them higher, and DFT didn't calculate them, so one may still be lower."]}, "run_times": {"this_property": ["Our DFT code, r²SCAN single point with density of states (2 atoms, 12×12×12 k-mesh, 22×22×22 k-mesh for the density of states, spin-polarised): 10 s on 4 vCPUs (AMD EPYC)."]}}